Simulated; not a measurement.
{"formula": "C28H32Br2CuN8O2", "space_group": "P-1", "property": "electric field gradients and quadrupole couplings", "method": {"name": "r²SCAN+rVV10", "program": "dft", "known_error": "In our tests on 74 crystals, none a known magnet or with a U, 83 quadrupole couplings lay typically 10% from the measured ones, but small ones can be far off, and in four salts with nearly degenerate d orbitals Fe's Mössbauer splittings were mostly 1.6 to 3 times too large."}, "notes": ["The gradients are for atoms at rest. Vzz is the tensor's principal value of largest size. A coupling is the size of eQVzz/h, for the isotope's tabulated quadrupole moment Q (Stone, IAEA, INDC(NDS)-0833, 2021). A site's number counts its element's sites in the structure's order.", "The gradients are those of the magnetic state, whose order, uneven filling of the orbitals or slight distortion can give a site a gradient or an asymmetry that the structure's symmetry forbids. Where it makes a site's atoms differ, the largest is given. An NQR line leaves out the hyperfine field of that order, which would split it.", "Our tests had no ²H, and no ¹⁴N in a molecule. Where water or a CH₃, NH₃ or NH₄ group turns, a measured coupling is an average, and can be far smaller.", "The remaining notes are on the crystal's structure and ground state.", "Without a U, the gap in r²SCAN+rVV10 of a compound with moments on an open d shell can be several times too narrow.", "r²SCAN+rVV10 can choose the wrong magnetic order, or give one to a crystal that really has none."], "caution": "Some of these results are doubtful; see the notes after them.", "structure": {"cell": {"a": 8.487, "b": 8.713, "c": 10.769, "alpha": 74.49, "beta": 68.17, "gamma": 81.01}, "sites": [["N", "2i", 0.0856, 0.9722, 0.8041], ["N", "2i", 0.1112, 0.7879, 0.0569], ["N", "2i", 0.2682, 0.9024, 0.6182], ["N", "2i", 0.2901, 0.6034, 0.1218], ["H", "2i", 0.0537, 0.3689, 0.9508], ["H", "2i", 0.079, 0.874, 0.2951], ["H", "2i", 0.0906, 0.3761, 0.6442], ["H", "2i", 0.1536, 0.0373, 0.4723], ["H", "2i", 0.1752, 0.396, 0.1328], ["H", "2i", 0.1809, 0.5941, 0.7037], ["H", "2i", 0.2015, 0.345, 0.4037], ["H", "2i", 0.3045, 0.8135, 0.8107], ["H", "2i", 0.2948, 0.1306, 0.0185], ["H", "2i", 0.3227, 0.8503, 0.0932], ["H", "2i", 0.3636, 0.0635, 0.8894], ["H", "2i", 0.4472, 0.4086, 0.1703], ["H", "2i", 0.4716, 0.9023, 0.4361], ["H", "2i", 0.4638, 0.4021, 0.8791], ["H", "2i", 0.5075, 0.7426, 0.2853], ["H", "2i", 0.4992, 0.7734, 0.5855], ["Cu", "1a", 0, 0, 0], ["C", "2i", 0.0346, 0.0481, 0.6942], ["C", "2i", 0.0597, 0.6411, 0.0683], ["C", "2i", 0.1466, 1.0051, 0.5781], ["C", "2i", 0.1701, 0.5248, 0.1095], ["C", "2i", 0.1808, 0.4572, 0.565], ["C", "2i", 0.2266, 0.8847, 0.7542], ["C", "2i", 0.2327, 0.5796, 0.5986], ["C", "2i", 0.2502, 0.7611, 0.0898], ["C", "2i", 0.2438, 0.4391, 0.4304], ["C", "2i", 0.3504, 0.6834, 0.4981], ["C", "2i", 0.3617, 0.5423, 0.3292], ["C", "2i", 0.409, 0.8173, 0.5312], ["C", "2i", 0.4152, 0.6629, 0.3641], ["C", "2i", 0.4222, 0.5321, 0.1811], ["O", "2i", 0.2689, 0.13, 0.9372], ["Br", "2i", 0.3843, 0.1045, 0.1986]], "relaxed_in": "r²SCAN+rVV10", "starting_structure": "a measured one from the Crystallography Open Database"}, "values": {"sites": {"N1": {"Vzz_1e21_V_per_m2": -4.39, "asymmetry": 0.64, "isotope": "14N", "quadrupole_coupling_size_MHz": 2.17, "highest_NQR_line_MHz": 1.97}, "N2": {"Vzz_1e21_V_per_m2": -4.45, "asymmetry": 0.64, "isotope": "14N", "quadrupole_coupling_size_MHz": 2.2, "highest_NQR_line_MHz": 2.0}, "N3": {"Vzz_1e21_V_per_m2": -4.7, "asymmetry": 0.17, "isotope": "14N", "quadrupole_coupling_size_MHz": 2.32, "highest_NQR_line_MHz": 1.84}, "N4": {"Vzz_1e21_V_per_m2": -4.71, "asymmetry": 0.14, "isotope": "14N", "quadrupole_coupling_size_MHz": 2.33, "highest_NQR_line_MHz": 1.83}, "H1": {"Vzz_1e21_V_per_m2": 2.98, "asymmetry": 0.08, "isotope": "2H", "quadrupole_coupling_size_MHz": 0.206, "highest_NQR_line_MHz": 0.158}, "H2": {"Vzz_1e21_V_per_m2": 2.99, "asymmetry": 0.1, "isotope": "2H", "quadrupole_coupling_size_MHz": 0.207, "highest_NQR_line_MHz": 0.16}, "H3": {"Vzz_1e21_V_per_m2": 2.89, "asymmetry": 0.06, "isotope": "2H", "quadrupole_coupling_size_MHz": 0.2, "highest_NQR_line_MHz": 0.153}, "H4": {"Vzz_1e21_V_per_m2": 2.84, "asymmetry": 0.1, "isotope": "2H", "quadrupole_coupling_size_MHz": 0.197, "highest_NQR_line_MHz": 0.152}, "H5": {"Vzz_1e21_V_per_m2": 2.86, "asymmetry": 0.1, "isotope": "2H", "quadrupole_coupling_size_MHz": 0.197, "highest_NQR_line_MHz": 0.153}, "H6": {"Vzz_1e21_V_per_m2": 2.87, "asymmetry": 0.07, "isotope": "2H", "quadrupole_coupling_size_MHz": 0.198, "highest_NQR_line_MHz": 0.152}, "H7": {"Vzz_1e21_V_per_m2": 2.83, "asymmetry": 0.07, "isotope": "2H", "quadrupole_coupling_size_MHz": 0.195, "highest_NQR_line_MHz": 0.15}, "H8": {"Vzz_1e21_V_per_m2": 2.89, "asymmetry": 0.12, "isotope": "2H", "quadrupole_coupling_size_MHz": 0.2, "highest_NQR_line_MHz": 0.156}, "H9": {"Vzz_1e21_V_per_m2": 3.6, "asymmetry": 0.12, "isotope": "2H", "quadrupole_coupling_size_MHz": 0.249, "highest_NQR_line_MHz": 0.194}, "H10": {"Vzz_1e21_V_per_m2": 2.8, "asymmetry": 0.12, "isotope": "2H", "quadrupole_coupling_size_MHz": 0.193, "highest_NQR_line_MHz": 0.151}, "H11": {"Vzz_1e21_V_per_m2": 3.77, "asymmetry": 0.11, "isotope": "2H", "quadrupole_coupling_size_MHz": 0.261, "highest_NQR_line_MHz": 0.202}, "H12": {"Vzz_1e21_V_per_m2": 2.55, "asymmetry": 0.07, "isotope": "2H", "quadrupole_coupling_size_MHz": 0.176, "highest_NQR_line_MHz": 0.135}, "H13": {"Vzz_1e21_V_per_m2": 2.64, "asymmetry": 0.08, "isotope": "2H", "quadrupole_coupling_size_MHz": 0.182, "highest_NQR_line_MHz": 0.14}, "H14": {"Vzz_1e21_V_per_m2": 2.65, "asymmetry": 0.06, "isotope": "2H", "quadrupole_coupling_size_MHz": 0.183, "highest_NQR_line_MHz": 0.14}, "H15": {"Vzz_1e21_V_per_m2": 2.81, "asymmetry": 0.09, "isotope": "2H", "quadrupole_coupling_size_MHz": 0.194, "highest_NQR_line_MHz": 0.15}, "H16": {"Vzz_1e21_V_per_m2": 2.65, "asymmetry": 0.07, "isotope": "2H", "quadrupole_coupling_size_MHz": 0.183, "highest_NQR_line_MHz": 0.141}, "Cu": {"Vzz_1e21_V_per_m2": -12.3, "asymmetry": 0.04, "Vzz_axis": "at 89° to its shortest bond (to N)", "isotope": "63Cu", "quadrupole_coupling_size_MHz": 65.2, "highest_NQR_line_MHz": 32.6}, "C1": {"Vzz_1e21_V_per_m2": -2.14, "asymmetry": 0.05}, "C2": {"Vzz_1e21_V_per_m2": -2.06, "asymmetry": 0.09}, "C3": {"Vzz_1e21_V_per_m2": -2.45, "asymmetry": 0.56}, "C4": {"Vzz_1e21_V_per_m2": -2.39, "asymmetry": 0.56}, "C5": {"Vzz_1e21_V_per_m2": 3.08, "asymmetry": 0.05}, "C6": {"Vzz_1e21_V_per_m2": -1.95, "asymmetry": 0.16}, "C7": {"Vzz_1e21_V_per_m2": 2.77, "asymmetry": 0.19}, "C8": {"Vzz_1e21_V_per_m2": -1.99, "asymmetry": 0.16}, "C9": {"Vzz_1e21_V_per_m2": 2.83, "asymmetry": 0.13}, "C10": {"Vzz_1e21_V_per_m2": 2.5, "asymmetry": 0.6}, "C11": {"Vzz_1e21_V_per_m2": 2.36, "asymmetry": 0.65}, "C12": {"Vzz_1e21_V_per_m2": 3.49, "asymmetry": 0.34}, "C13": {"Vzz_1e21_V_per_m2": 2.9, "asymmetry": 0.06}, "C14": {"Vzz_1e21_V_per_m2": 3.74, "asymmetry": 0.36}, "O": {"Vzz_1e21_V_per_m2": -13.7, "asymmetry": 0.83, "isotope": "17O", "quadrupole_coupling_size_MHz": 8.51, "highest_NQR_line_MHz": 2.31}, "Br": {"Vzz_1e21_V_per_m2": -4.25, "asymmetry": 0.34, "isotope": "79Br", "quadrupole_coupling_size_MHz": 31.7, "highest_NQR_line_MHz": 16.2}}}, "ground_state": {"method": "r²SCAN+rVV10", "program": "dft", "energy_above_hull_meV_per_atom": 187, "magnetic_order": "ferromagnetic", "kind_of_order_is_decided_in_this_method": false}, "notes_on_the_results": {"notes": ["By Löwdin's projections, Cu's d orbitals hold 9.30 electrons, and dxy + dx²−y² − (dxz + dyz)/2 − dz² is −0.61, with z along the axis of Vzz. These counts move charge from anions to cations, so they compare only between sites with like neighbours, and to about 0.03 electron. A positive imbalance makes Vzz more positive, but uneven p orbitals, which aren't counted, often outweigh it.", "Where the asymmetry is near 1, Vzz's sign and axis say little.", "The remaining notes are on the crystal's structure and ground state.", "The magnetic order is undecided, since the lowest states are too close to rank with confidence. The spins lie 8.5 Å or more apart and hardly couple, so they would be paramagnetic at all but the lowest temperatures."]}, "run_times": {"this_property": ["r²SCAN+rVV10 single point with electric field gradients (73 atoms, 96 k-points, spin-polarised): 2.4 min on 16 vCPUs (AMD EPYC).", "r²SCAN+rVV10 single point (73 atoms, 96 k-points, spin-polarised): 2.5 min on 16 vCPUs (AMD EPYC).", "Together these used 78 vCPU-minutes."]}}